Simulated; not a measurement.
{"material": "amorphous SiO₂/largely crystalline HfO₂ with an oxide layer of 75% B and 25% Nb", "family": "dipole layers between amorphous silica and largely crystalline hafnia", "design": {"dopant": "Nb", "codopant": "B", "share": 75}, "added_cations_1e14_per_cm2": {"B": 5.44, "Nb": 1.81}, "method": "Learned potentials made this structure. NEP89 quenched the two films, and PET-MAD relaxed them, and then, with every mass set to 25 u, melted the middle of the stack at 5000 K, held it at 3200 K for 4.5 ps, cooled it to 1400 K in 9 ps and then to 100 K, and relaxed it. r²SCAN at 500 eV (PAW, Γ point, dipole correction) then relaxed it for up to 12 steps, towards 0.12 eV/Å. Atoms tagged 0 stayed where the potentials put them, and those tagged 2 moved as one body. The undoped stacks' and crystalline oxides' values were calculated beforehand in the DFT code, with the same PAW files. A threshold shift is the vacuum step of a blank, which is the same stack with a layer of HfO₂, less this stack's.", "check_against_measurements": "This method missed its check: for six elements, differences between mean shifts were 0.32 V off, where 0.25 was allowed and predicting no change gives 0.44. That supports a large change's direction, and not its size. The other quantities are unchecked. No measured shift was compared for B. No measured shift was compared for Nb.", "limits": "There is no silicon channel, gate metal or fixed charge, and the layer was put at the interface by hand. The potentials have no explicit long-range electrostatics. PET-MAD's energies favour large dipoles more than r²SCAN's do, so it probably exaggerates differences between layers. The slab's free faces can set its gap. The melt's height is fixed by an assumed volume for each oxide, which the added thickness mostly repeats.", "note": "This is one small glass. Its step scatters from glass to glass by 0.6 to 1.2 V, depending on the layer, so only the mean of many is a prediction. A state's shares are as the DFT code divides it among the atoms, and another division would give other shares.", "zero_of_the_shifts": "The blank only adds HfO₂ to HfO₂, which should shift nothing, yet its vacuum step lies 0.26 ± 0.05 V from that of the stack with no layer, for an unknown cause. So the zero of these shifts is unsure by about that much, and those from the blank were mostly more negative than the measured ones. This layer's mean shift is negative from the blank and positive from the stack with no layer, so the calculation doesn't show which way it moves a threshold.", "threshold_shift_of_all_cells_V": {"mean": -0.099, "standard_error": 0.079, "cells": 126, "mean_from_the_stack_with_no_layer": 0.168}, "r2SCAN": {"vacuum_step_hafnia_less_silica_eV": -1.316, "slab_gap_eV": 2.721, "highest_filled_state_shares": {"Si": 0.01, "O": 0.94, "Hf": 0.03, "B": 0.03, "Nb": 0.0}, "lowest_empty_state_shares": {"Si": 0.0, "O": 0.32, "Hf": 0.08, "B": 0.0, "Nb": 0.6}, "threshold_shift_V": -0.705, "largest_force_left_eV_per_angstrom": 11.516, "dopants": {"B": {"effective_coordination_number": 2.9, "oxygen_bond_angstrom": 1.361, "share_of_its_oxygens_on_Si": 0.19, "share_of_its_oxygens_on_Hf": 0.69}, "Nb": {"effective_coordination_number": 4.66, "oxygen_bond_angstrom": 1.926, "share_of_its_oxygens_on_Si": 0.1, "share_of_its_oxygens_on_Hf": 0.9}}, "Si_O_Si_bridges": 45, "oxygens_on_one_Si": 6, "O_O_bonds": 0}, "structure_from_the_learned_potentials": {"cell_angstrom": [10.5, 10.5, 29.0], "elements": "Si O O Si O O Si O O O O O O O O O O O Si Si O Si O O O O Si Si O O Si O O Si Si O Si O Si Si O O O O Si Si O O O O O O O Si Si O O O Si Si Si O O Si O O O Si O O O Si O Hf Hf O Hf O O O Hf O O Hf O O O O O O Hf Hf Hf O O O O Hf O Hf Hf O O Hf Hf O O Hf O Hf Hf O Hf O Hf O Hf O O O O O Hf O O Hf O O O Hf O O O O O O O O O O O Hf O Hf O B B Nb O O O O B O O O O O O O B B O O B Nb", "tags": "1101100101110010011011110110010001000101000001111001001000110110100010101112221221122122211212112222111212211222211211112211221211212112212211121111111111111111111111", "positions_angstrom": [[4.033, 9.748, 11.666], [3.475, 6.72, 9.923], [6.627, 9.704, 5.555], [10.429, 3.615, 12.534], [7.499, 6.431, 15.128], [6.718, 4.893, 7.749], [4.509, 2.993, 8.462], [5.903, 2.894, 9.265], [7.6, 8.615, 7.847], [0.082, 1.108, 15.944], [5.556, 6.168, 11.485], [6.735, 9.046, 10.828], [5.556, 5.339, 5.412], [1.045, 4.351, 6.073], [4.134, 9.854, 10.044], [8.348, 3.036, 8.412], [1.243, 9.675, 5.686], [7.466, 4.614, 10.393], [2.731, 4.053, 12.051], [0.204, 8.68, 6.463], [3.944, 8.168, 12.052], [6.784, 9.645, 12.377], [2.697, 0.001, 12.184], [8.108, 6.682, 11.923], [4.457, 6.346, 7.532], [8.168, 10.486, 12.452], [4.003, 6.66, 11.465], [7.862, 9.688, 6.632], [9.864, 2.401, 6.376], [1.87, 4.145, 10.634], [4.021, 10.445, 8.572], [7.293, 3.114, 5.964], [2.915, 6.08, 5.439], [0.956, 2.964, 10.038], [3.371, 5.82, 8.594], [4.822, 3.277, 6.883], [7.117, 3.914, 8.993], [1.163, 9.382, 10.446], [1.555, 5.878, 6.328], [7.031, 6.093, 10.877], [3.652, 4.265, 9.012], [3.831, 10.454, 5.452], [1.917, 5.953, 7.91], [3.85, 1.557, 8.661], [6.113, 4.17, 6.41], [1.32, 0.204, 11.36], [7.245, 6.958, 9.535], [1.478, 3.529, 13.026], [5.34, 10.396, 12.396], [1.891, 1.73, 6.304], [5.171, 9.845, 7.59], [1.459, 1.458, 10.364], [8.015, 0.734, 7.121], [0.844, 2.901, 6.809], [9.734, 6.707, 12.011], [9.223, 9.119, 5.954], [2.683, 10.059, 7.736], [0.941, 3.118, 8.422], [0.023, 8.575, 9.675], [7.589, 8.524, 9.502], [2.395, 0.167, 6.25], [10.029, 5.205, 12.66], [10.032, 7.508, 13.387], [8.362, 2.306, 6.942], [10.43, 7.138, 10.577], [4.749, 7.971, 5.533], [0.517, 7.113, 6.071], [4.431, 6.442, 5.918], [9.033, 9.14, 9.913], [0.293, 8.938, 8.07], [10.121, 3.116, 11.006], [5.069, 9.499, 5.991], [6.728, 8.805, 13.833], [3.999, 3.932, 18.37], [9.161, 2.403, 15.491], [3.789, 9.212, 21.768], [4.906, 7.463, 22.057], [6.272, 0.46, 23.53], [4.642, 9.183, 18.266], [3.788, 5.717, 21.769], [4.904, 0.462, 22.055], [7.686, 7.555, 19.741], [2.495, 3.993, 19.757], [7.57, 9.206, 23.158], [3.789, 2.214, 21.767], [2.044, 8.528, 17.437], [9.04, 5.709, 21.769], [6.316, 2.206, 21.571], [8.714, 0.456, 23.58], [10.377, 4.092, 19.924], [9.079, 7.487, 18.17], [2.321, 9.21, 23.162], [1.352, 5.682, 19.575], [3.465, 3.964, 23.581], [9.508, 10.285, 14.377], [10.233, 0.732, 19.9], [8.714, 3.954, 23.579], [4.904, 3.965, 22.055], [8.719, 7.458, 23.586], [7.566, 2.205, 23.156], [9.687, 6.262, 14.937], [5.187, 7.367, 19.842], [7.751, 3.908, 19.717], [2.319, 2.212, 23.157], [3.957, 7.341, 17.972], [1.023, 3.963, 23.531], [9.041, 9.206, 21.768], [1.344, 9.034, 19.392], [10.466, 7.374, 19.849], [10.158, 7.458, 22.06], [10.154, 3.957, 22.056], [1.07, 9.201, 21.578], [7.569, 5.707, 23.158], [8.111, 2.436, 17.748], [6.366, 9.106, 19.382], [3.47, 7.465, 23.588], [4.042, 0.65, 17.915], [8.132, 5.683, 18.083], [7.249, 1.707, 15.16], [5.236, 3.926, 19.958], [6.317, 9.204, 21.574], [6.277, 7.458, 23.531], [1.331, 2.237, 19.348], [0.186, 2.833, 17.866], [6.273, 3.961, 23.529], [2.318, 5.713, 23.161], [2.539, 7.374, 19.579], [1.066, 2.206, 21.573], [5.149, 5.619, 18.016], [6.713, 2.163, 19.397], [6.317, 5.708, 21.573], [2.827, 2.336, 17.915], [1.067, 5.706, 21.575], [9.547, 7.618, 16.273], [7.236, 8.461, 17.394], [3.465, 0.464, 23.58], [9.038, 2.205, 21.765], [5.356, 0.53, 19.804], [1.027, 7.457, 23.536], [1.023, 0.462, 23.531], [0.241, 5.729, 17.846], [6.615, 5.728, 19.502], [9.866, 9.459, 18.509], [10.155, 0.457, 22.056], [5.646, 0.23, 16.405], [1.295, 5.661, 16.883], [2.0, 9.516, 16.41], [9.159, 3.947, 18.207], [0.983, 9.453, 15.495], [9.232, 4.282, 16.124], [2.557, 5.548, 17.558], [5.329, 2.393, 17.927], [9.285, 0.001, 19.204], [0.034, 0.331, 12.325], [3.102, 5.649, 12.344], [2.931, 10.471, 16.422], [4.901, 7.524, 16.073], [7.923, 0.207, 19.328], [2.328, 0.294, 19.279], [9.514, 2.863, 13.644], [0.084, 10.443, 15.252], [9.411, 0.006, 13.026], [1.062, 5.748, 15.599], [3.985, 3.116, 12.023], [6.418, 0.998, 15.786], [6.62, 7.937, 15.559]]}, "structure_after_r2SCAN": {"cell_angstrom": [10.5, 10.5, 29.0], "elements": "Si O O Si O O Si O O O O O O O O O O O Si Si O Si O O O O Si Si O O Si O O Si Si O Si O Si Si O O O O Si Si O O O O O O O Si Si O O O Si Si Si O O Si O O O Si O O O Si O Hf Hf O Hf O O O Hf O O Hf O O O O O O Hf Hf Hf O O O O Hf O Hf Hf O O Hf Hf O O Hf O Hf Hf O Hf O Hf O Hf O O O O O Hf O O Hf O O O Hf O O O O O O O O O O O Hf O Hf O B B Nb O O O O B O O O O O O O B B O O B Nb", "tags": "1101100101110010011011110110010001000101000001111001001000110110100010101112221221122122211212112222111212211222211211112211221211212112212211121111111111111111111111", "positions_angstrom": [[3.76, 9.731, 11.615], [3.476, 6.686, 9.942], [6.627, 9.704, 5.555], [10.52, 3.948, 12.398], [7.19, 7.001, 14.434], [6.718, 4.893, 7.749], [4.509, 2.993, 8.462], [5.892, 2.91, 9.293], [7.6, 8.615, 7.847], [-1.176, 1.749, 15.773], [5.468, 6.093, 11.646], [6.551, 9.67, 10.332], [5.556, 5.339, 5.412], [1.045, 4.351, 6.073], [3.875, 9.758, 9.998], [8.348, 3.036, 8.412], [1.243, 9.675, 5.686], [7.42, 4.732, 10.325], [2.968, 3.855, 12.5], [0.204, 8.68, 6.463], [3.828, 8.156, 12.064], [6.59, 10.255, 11.844], [2.422, -0.028, 12.163], [8.106, 6.708, 11.742], [4.457, 6.346, 7.532], [7.85, 11.268, 11.825], [3.918, 6.608, 11.514], [7.862, 9.688, 6.632], [9.864, 2.401, 6.376], [2.6, 3.26, 10.939], [4.021, 10.445, 8.572], [7.293, 3.114, 5.964], [2.915, 6.08, 5.439], [1.27, 2.837, 10.036], [3.371, 5.82, 8.594], [4.822, 3.277, 6.883], [7.117, 3.914, 8.993], [0.92, 9.207, 10.593], [1.555, 5.878, 6.328], [6.864, 6.144, 10.877], [3.652, 4.265, 9.012], [3.831, 10.454, 5.452], [1.917, 5.953, 7.91], [3.85, 1.557, 8.661], [6.113, 4.17, 6.41], [1.058, 0.14, 11.3], [6.73, 7.177, 9.648], [1.431, 3.692, 13.135], [5.03, 10.638, 12.148], [1.891, 1.73, 6.304], [5.171, 9.845, 7.59], [1.205, 1.214, 10.122], [8.015, 0.734, 7.121], [0.844, 2.901, 6.809], [9.73, 6.846, 11.609], [9.223, 9.119, 5.954], [2.683, 10.059, 7.736], [0.941, 3.118, 8.422], [-0.067, 8.478, 9.571], [7.424, 8.617, 9.434], [2.395, 0.167, 6.25], [10.196, 5.563, 12.508], [9.982, 8.011, 12.711], [8.362, 2.306, 6.942], [10.394, 6.89, 10.1], [4.749, 7.971, 5.533], [0.517, 7.113, 6.071], [4.431, 6.442, 5.918], [8.922, 8.911, 9.983], [0.293, 8.938, 8.07], [10.476, 3.535, 10.827], [5.069, 9.499, 5.991], [6.853, 9.246, 13.124], [3.705, 5.071, 17.602], [8.32, 3.241, 14.941], [3.566, 10.361, 21.014], [4.684, 8.612, 21.303], [6.049, 1.61, 22.776], [4.398, 10.445, 17.381], [3.565, 6.866, 21.015], [4.682, 1.611, 21.301], [7.493, 8.625, 19.094], [2.24, 5.143, 19.012], [7.347, 10.355, 22.404], [3.566, 3.363, 21.013], [1.766, 9.584, 16.728], [8.817, 6.858, 21.015], [6.093, 3.355, 20.817], [8.492, 1.605, 22.826], [10.117, 5.232, 19.161], [8.742, 8.638, 17.506], [2.099, 10.36, 22.408], [1.14, 6.882, 18.823], [3.242, 5.113, 22.827], [8.689, 10.991, 13.98], [9.981, 1.891, 19.142], [8.491, 5.104, 22.825], [4.681, 5.114, 21.301], [8.496, 8.607, 22.832], [7.344, 3.355, 22.402], [9.352, 6.931, 14.363], [4.979, 8.564, 19.03], [7.517, 5.011, 19.005], [2.096, 3.362, 22.403], [3.806, 8.538, 17.149], [0.8, 5.112, 22.777], [8.818, 10.355, 21.014], [1.142, 10.156, 18.678], [10.244, 8.479, 19.141], [9.936, 8.607, 21.306], [9.932, 5.107, 21.302], [0.847, 10.35, 20.824], [7.347, 6.856, 22.404], [7.682, 3.605, 16.979], [6.13, 10.291, 18.577], [3.248, 8.614, 22.834], [3.614, 1.812, 16.876], [7.868, 6.787, 17.342], [6.387, 3.198, 14.114], [4.998, 5.035, 19.201], [6.095, 10.353, 20.82], [6.054, 8.607, 22.777], [1.06, 3.374, 18.589], [-0.174, 3.845, 17.128], [6.05, 5.11, 22.775], [2.096, 6.862, 22.407], [2.34, 8.522, 18.872], [0.843, 3.355, 20.819], [4.891, 6.734, 17.318], [6.352, 3.295, 18.637], [6.094, 6.857, 20.819], [2.481, 3.538, 17.097], [0.844, 6.856, 20.821], [8.837, 8.53, 15.462], [7.016, 9.597, 16.833], [3.242, 1.613, 22.826], [8.816, 3.354, 21.011], [5.156, 1.662, 19.092], [0.805, 8.606, 22.782], [0.801, 1.612, 22.776], [-0.023, 6.92, 17.112], [6.37, 6.846, 18.754], [9.654, 10.52, 17.868], [9.932, 1.606, 21.302], [4.611, 1.836, 15.069], [1.05, 6.846, 16.173], [1.402, 10.607, 15.786], [8.903, 5.017, 17.504], [0.208, 10.446, 15.108], [9.0, 5.164, 15.425], [2.314, 6.725, 16.827], [4.988, 3.514, 17.182], [9.057, 1.134, 18.441], [-0.238, 0.575, 12.176], [3.012, 5.535, 12.292], [2.169, 11.681, 15.655], [4.892, 8.577, 15.469], [7.708, 1.354, 18.538], [2.033, 1.467, 18.519], [9.276, 3.259, 13.202], [-0.867, 11.219, 14.968], [8.974, 0.6, 12.615], [0.815, 6.9, 14.895], [4.198, 3.286, 13.466], [5.064, 2.742, 14.181], [6.682, 8.612, 14.872]]}, "run_times": ["melt and quench of 2 cells with the learned potential PET-MAD, 64 runs (166 atoms): 2,622 to 7,358 s each on 4 vCPUs (AMD EPYC, Intel Xeon).", "r²SCAN relaxation, 128 runs (166 atoms): 108 to 1,376 s each on 16 vCPUs (AMD EPYC, Intel Xeon).", "HSE06 single point, 4 runs (166 atoms): 600 to 848 s each on 16 vCPUs (AMD EPYC, Intel Xeon)."]}